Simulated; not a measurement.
{"formula": "La4PdGa12", "space_group": "Im-3m", "property": "Bader charges", "method": {"name": "r²SCAN, with Bader's analysis of the density", "program": "our DFT code", "known_error": "In our tests on over 100 crystals, our DFT code's and VASP's mean charges of an element differed by 0.01 e in the median, and by about 0.3 e at most, in perchlorates, where our DFT code's match a calculation with all the electrons."}, "notes": ["Sites are numbered by element in the order of the structure's list, and are given only where an element's atoms differ by 0.05 e or more.", "A Bader charge is not an oxidation state: in a salt it's usually smaller, and in an alloy it also counts how the atoms share the space.", "Our own script averages the atoms' charges, and gives any maximum of the density on a bond between two like atoms of a non-metal or metalloid to those atoms.", "Electrons between the atoms, as in an electride, count as an atom's unless the density has a maximum there."], "values": {"mean_charges_e": {"La": 1.31, "Pd": -0.75, "Ga": -0.37}, "charges_of_unlike_sites_e": {"Ga1": -0.43, "Ga2": -0.32}, "mean_basin_volumes_Å3": {"La": 21.8, "Pd": 22.4, "Ga": 20.2}}, "structure": {"cell": {"a": 8.9}, "sites": [["La", "8c", 0.25, 0.25, 0.25], ["Pd", "2a", 0, 0, 0], ["Ga", "12d", 0.25, 0, 0.5], ["Ga", "12e", 0.3002, 0, 0]], "relaxed_in": "r²SCAN", "starting_structure": "a calculated one from the Alexandria database"}, "ground_state": {"method": "r²SCAN", "program": "our DFT code", "energy_above_hull_meV_per_atom": 94, "magnetic_order": "none"}, "run_times": {"this_property": ["Our DFT code, r²SCAN single point with Bader charges (17 atoms, 7×7×7 k-mesh): 23 s on 4 vCPUs (AMD EPYC)."]}}